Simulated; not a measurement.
{"formula": "HfMoCo4", "space_group": "F-43m", "property": "magnetocrystalline anisotropy and orbital moments", "method": {"name": "r²SCAN with spin–orbit coupling, by second variation with a local stand-in for r²SCAN's exchange–correlation kernel in the spins' response", "program": "dft", "known_error": "We haven't tested its orbital moments against measurements."}, "notes": ["Orbital moments are means over a site's atoms, within atomic spheres, in second variation, and positive where parallel to the atom's spin.", "The finest k-mesh has 512 points, with 55 empty bands and a smearing of 0.1 eV.", "The remaining notes are on the crystal's structure and ground state.", "r²SCAN puts the magnetic metals Cr, Fe and Co too low in energy beside many of their compounds, so one that has been made can seem unstable, most of all where that element is among its competing phases.", "r²SCAN can give a metal moments that are too large, or that the real one lacks, and can choose the wrong order."], "structure": {"cell": {"a": 6.8}, "sites": [["Hf", "4a", 0, 0, 0], ["Mo", "4c", 0.25, 0.25, 0.25], ["Co", "16e", 0.6247, 0.6247, 0.6247]], "relaxed_in": "r²SCAN", "starting_structure": "a calculated one from the Alexandria database"}, "values": {"anisotropy_constant_MJ_per_m3": null, "spin_magnetisation_T": 1.1, "orbital_moments_μB": {"spins along a": {"Hf": -0.014, "Mo": -0.028, "Co": 0.097}}}, "ground_state": {"method": "r²SCAN", "program": "dft", "energy_above_hull_meV_per_atom": 93, "magnetic_order": "ferromagnetic"}, "notes_on_the_results": {"notes": ["Spin–orbit coupling is added to the collinear state by second variation. In r²SCAN the spin moments within atomic spheres are Hf −0.14, Mo 1.04, Co 1.76 μB.", "The crystal and its order are cubic, so to second order in the coupling no direction is favoured. The fourth-order constant that is left isn't calculated. In a metal it is usually some hundredths of a MJ/m³, but can be much more where an atom has a large orbital moment."]}, "run_times": {"this_property": ["r²SCAN single point with force-theorem magnetic anisotropy (6 atoms, 8×8×8 k-mesh, spin-polarised): 54 s on 4 vCPUs (Intel Xeon)."]}}